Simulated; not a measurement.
{"formula": "NaZn(CO3)(OH)", "space_group": "Pc", "property": "shifts of the vibrations at Γ with pressure", "method": {"name": "harmonic modes at Γ, from force constants by perturbation theory in r²SCAN, in cells with 2% less and more volume, with the shape and atoms relaxed", "program": "The DFT code, with our own scripts for the modes and their slopes", "known_error": "In our tests on 14 insulators without moments, half of 62 measured slopes, all under 10 cm⁻¹ per GPa, were met within 0.4, and nine in ten within 1.1."}, "notes": ["A Grüneisen parameter is −d ln ν/d ln V, and a slope is that times the frequency over the bulk modulus, both at zero pressure and 0 K.", "In our tests, two codes' Grüneisen parameters differed by up to 0.15 for lines above 170 cm⁻¹, and mostly by up to 0.4 for those from 90 to 150, and none under 90 was compared. For a line near 90 cm⁻¹ that pressure softens fast, they were −5.9 and −4.4.", "Polar modes are taken at their transverse frequencies.", "The cell's angles change too, so the axes' changes needn't add up to the volume's.", "The remaining notes are on the crystal's structure and ground state.", "The gap in r²SCAN is typically 20 to 30% too narrow, by our tests."], "values": {"highest_mode_slope_cm-1_per_GPa": -8.8, "highest_mode_gruneisen_parameter": -0.15, "least_gruneisen_parameter_of_modes_from_50_cm-1": -0.2, "modes": [{"frequency_cm-1": 58, "symmetry": "A″", "allowed_in": "Raman and infrared", "gruneisen_parameter": 0.2, "slope_cm-1_per_GPa": 0.2, "kinetic_energy_and_motion": "Zn 63%, O 26%"}, {"frequency_cm-1": 71, "symmetry": "A′", "allowed_in": "Raman and infrared", "gruneisen_parameter": 1.6, "slope_cm-1_per_GPa": 2.0, "kinetic_energy_and_motion": "Zn 41%, O 30%, Na 26%"}, {"frequency_cm-1": 101, "symmetry": "A″", "allowed_in": "Raman and infrared", "gruneisen_parameter": 3.0, "slope_cm-1_per_GPa": 5.3, "kinetic_energy_and_motion": "O 45%, Na 41%"}, {"frequency_cm-1": 102, "symmetry": "A′", "allowed_in": "Raman and infrared", "gruneisen_parameter": 0.6, "slope_cm-1_per_GPa": 1.0, "kinetic_energy_and_motion": "O 49%, Zn 24%, Na 24%"}, {"frequency_cm-1": 107, "symmetry": "A″", "allowed_in": "Raman and infrared", "gruneisen_parameter": -0.2, "slope_cm-1_per_GPa": -0.3, "kinetic_energy_and_motion": "O 62%, Na 22%"}, {"frequency_cm-1": 120, "symmetry": "A′", "allowed_in": "Raman and infrared", "gruneisen_parameter": 0.4, "slope_cm-1_per_GPa": 0.9, "kinetic_energy_and_motion": "Zn 40%, O 35%, Na 17%"}, {"frequency_cm-1": 122, "symmetry": "A″", "allowed_in": "Raman and infrared", "gruneisen_parameter": 0.7, "slope_cm-1_per_GPa": 1.5, "kinetic_energy_and_motion": "Zn 56%, O 29%"}, {"frequency_cm-1": 133, "symmetry": "A′", "allowed_in": "Raman and infrared", "gruneisen_parameter": 2.6, "slope_cm-1_per_GPa": 6.1, "kinetic_energy_and_motion": "Na 52%, O 37%"}, {"frequency_cm-1": 143, "symmetry": "A″", "allowed_in": "Raman and infrared", "gruneisen_parameter": 0.8, "slope_cm-1_per_GPa": 1.9, "kinetic_energy_and_motion": "O 54%, Na 33%"}, {"frequency_cm-1": 144, "symmetry": "A′", "allowed_in": "Raman and infrared", "gruneisen_parameter": 0.1, "slope_cm-1_per_GPa": 0.3, "kinetic_energy_and_motion": "O 65%, Zn 17%"}, {"frequency_cm-1": 158, "symmetry": "A″", "allowed_in": "Raman and infrared", "gruneisen_parameter": 1.5, "slope_cm-1_per_GPa": 4.1, "kinetic_energy_and_motion": "O 56%, Na 39%"}, {"frequency_cm-1": 170, "symmetry": "A′", "allowed_in": "Raman and infrared", "gruneisen_parameter": 1.76, "slope_cm-1_per_GPa": 5.2, "kinetic_energy_and_motion": "O 67%, Na 27%; turns CO₃ groups"}, {"frequency_cm-1": 187, "symmetry": "A″", "allowed_in": "Raman and infrared", "gruneisen_parameter": 0.91, "slope_cm-1_per_GPa": 3.0, "kinetic_energy_and_motion": "O 52%, Zn 28%"}, {"frequency_cm-1": 196, "symmetry": "A′", "allowed_in": "Raman and infrared", "gruneisen_parameter": 1.64, "slope_cm-1_per_GPa": 5.6, "kinetic_energy_and_motion": "O 53%, Na 44%"}, {"frequency_cm-1": 198, "symmetry": "A″", "allowed_in": "Raman and infrared", "gruneisen_parameter": 2.73, "slope_cm-1_per_GPa": 9.4, "kinetic_energy_and_motion": "Na 46%, O 40%"}, {"frequency_cm-1": 205, "symmetry": "A′", "allowed_in": "Raman and infrared", "gruneisen_parameter": 2.27, "slope_cm-1_per_GPa": 8.1, "kinetic_energy_and_motion": "Na 53%, O 30%"}, {"frequency_cm-1": 215, "symmetry": "A″", "allowed_in": "Raman and infrared", "gruneisen_parameter": 1.7, "slope_cm-1_per_GPa": 6.3, "kinetic_energy_and_motion": "O 46%, Na 42%"}, {"frequency_cm-1": 243, "symmetry": "A′", "allowed_in": "Raman and infrared", "gruneisen_parameter": 0.61, "slope_cm-1_per_GPa": 2.6, "kinetic_energy_and_motion": "O 69%, Zn 16%"}, {"frequency_cm-1": 279, "symmetry": "A′", "allowed_in": "Raman and infrared", "gruneisen_parameter": 0.6, "slope_cm-1_per_GPa": 2.9, "kinetic_energy_and_motion": "O 69%, Zn 18%"}, {"frequency_cm-1": 287, "symmetry": "A″", "allowed_in": "Raman and infrared", "gruneisen_parameter": 0.61, "slope_cm-1_per_GPa": 3.0, "kinetic_energy_and_motion": "O 73%, Na 20%; shifts OH groups"}, {"frequency_cm-1": 319, "symmetry": "A″", "allowed_in": "Raman and infrared", "gruneisen_parameter": 0.86, "slope_cm-1_per_GPa": 4.7, "kinetic_energy_and_motion": "O 72%; shifts CO₃ groups"}, {"frequency_cm-1": 328, "symmetry": "A″", "allowed_in": "Raman and infrared", "gruneisen_parameter": 0.34, "slope_cm-1_per_GPa": 1.9, "kinetic_energy_and_motion": "O 71%, Zn 22%; stretches Zn–O"}, {"frequency_cm-1": 343, "symmetry": "A′", "allowed_in": "Raman and infrared", "gruneisen_parameter": 0.69, "slope_cm-1_per_GPa": 4.1, "kinetic_energy_and_motion": "O 85%; turns CO₃ groups"}, {"frequency_cm-1": 423, "symmetry": "A′", "allowed_in": "Raman and infrared", "gruneisen_parameter": 1.05, "slope_cm-1_per_GPa": 7.7, "kinetic_energy_and_motion": "O 82%; shifts OH groups"}, {"frequency_cm-1": 430, "symmetry": "A″", "allowed_in": "Raman and infrared", "gruneisen_parameter": 1.05, "slope_cm-1_per_GPa": 7.8, "kinetic_energy_and_motion": "O 81%; shifts OH groups"}, {"frequency_cm-1": 539, "symmetry": "A′", "allowed_in": "Raman and infrared", "gruneisen_parameter": 1.34, "slope_cm-1_per_GPa": 12.5, "kinetic_energy_and_motion": "O 77%, Zn 17%; shifts OH groups"}, {"frequency_cm-1": 540, "symmetry": "A″", "allowed_in": "Raman and infrared", "gruneisen_parameter": 1.33, "slope_cm-1_per_GPa": 12.5, "kinetic_energy_and_motion": "O 77%, Zn 17%; shifts OH groups"}, {"frequency_cm-1": 709, "symmetry": "A′", "allowed_in": "Raman and infrared", "gruneisen_parameter": 0.14, "slope_cm-1_per_GPa": 1.8, "kinetic_energy_and_motion": "O 89%; bends CO₃ groups"}, {"frequency_cm-1": 716, "symmetry": "A″", "allowed_in": "Raman and infrared", "gruneisen_parameter": 0.15, "slope_cm-1_per_GPa": 1.9, "kinetic_energy_and_motion": "O 89%; bends CO₃ groups"}, {"frequency_cm-1": 726, "symmetry": "A′", "allowed_in": "Raman and infrared", "gruneisen_parameter": 0.17, "slope_cm-1_per_GPa": 2.1, "kinetic_energy_and_motion": "O 94%; bends CO₃ groups"}, {"frequency_cm-1": 732, "symmetry": "A″", "allowed_in": "Raman and infrared", "gruneisen_parameter": 0.19, "slope_cm-1_per_GPa": 2.4, "kinetic_energy_and_motion": "O 94%; bends CO₃ groups"}, {"frequency_cm-1": 831, "symmetry": "A′", "allowed_in": "Raman and infrared", "gruneisen_parameter": -0.01, "slope_cm-1_per_GPa": -0.1, "kinetic_energy_and_motion": "C 76%, O 21%; bends CO₃ groups"}, {"frequency_cm-1": 831, "symmetry": "A″", "allowed_in": "Raman and infrared", "gruneisen_parameter": -0.01, "slope_cm-1_per_GPa": -0.1, "kinetic_energy_and_motion": "C 77%, O 21%; bends CO₃ groups"}, {"frequency_cm-1": 887, "symmetry": "A″", "allowed_in": "Raman and infrared", "gruneisen_parameter": 0.3, "slope_cm-1_per_GPa": 4.5, "kinetic_energy_and_motion": "H 90%; turns OH groups"}, {"frequency_cm-1": 887, "symmetry": "A′", "allowed_in": "Raman and infrared", "gruneisen_parameter": 0.3, "slope_cm-1_per_GPa": 4.6, "kinetic_energy_and_motion": "H 89%; turns OH groups"}, {"frequency_cm-1": 1033, "symmetry": "A″", "allowed_in": "Raman and infrared", "gruneisen_parameter": 0.12, "slope_cm-1_per_GPa": 2.1, "kinetic_energy_and_motion": "H 89%; turns OH groups"}, {"frequency_cm-1": 1034, "symmetry": "A′", "allowed_in": "Raman and infrared", "gruneisen_parameter": 0.12, "slope_cm-1_per_GPa": 2.1, "kinetic_energy_and_motion": "H 91%; turns OH groups"}, {"frequency_cm-1": 1081, "symmetry": "A″", "allowed_in": "Raman and infrared", "gruneisen_parameter": 0.22, "slope_cm-1_per_GPa": 4.1, "kinetic_energy_and_motion": "O 95%; stretches C–O symmetrically"}, {"frequency_cm-1": 1088, "symmetry": "A′", "allowed_in": "Raman and infrared", "gruneisen_parameter": 0.23, "slope_cm-1_per_GPa": 4.2, "kinetic_energy_and_motion": "O 98%; stretches C–O symmetrically"}, {"frequency_cm-1": 1419, "symmetry": "A′", "allowed_in": "Raman and infrared", "gruneisen_parameter": 0.32, "slope_cm-1_per_GPa": 7.9, "kinetic_energy_and_motion": "C 74%, O 24%; stretches C–O antisymmetrically"}, {"frequency_cm-1": 1470, "symmetry": "A″", "allowed_in": "Raman and infrared", "gruneisen_parameter": 0.14, "slope_cm-1_per_GPa": 3.5, "kinetic_energy_and_motion": "C 73%, O 26%; stretches C–O antisymmetrically"}, {"frequency_cm-1": 1485, "symmetry": "A′", "allowed_in": "Raman and infrared", "gruneisen_parameter": 0.17, "slope_cm-1_per_GPa": 4.3, "kinetic_energy_and_motion": "C 73%, O 27%; stretches C–O antisymmetrically"}, {"frequency_cm-1": 1526, "symmetry": "A″", "allowed_in": "Raman and infrared", "gruneisen_parameter": 0.32, "slope_cm-1_per_GPa": 8.3, "kinetic_energy_and_motion": "C 71%, O 28%; stretches C–O antisymmetrically"}, {"frequency_cm-1": 3361, "symmetry": "A′", "allowed_in": "Raman and infrared", "gruneisen_parameter": -0.18, "slope_cm-1_per_GPa": -10.6, "kinetic_energy_and_motion": "H 94%; stretches O–H"}, {"frequency_cm-1": 3388, "symmetry": "A″", "allowed_in": "Raman and infrared", "gruneisen_parameter": -0.15, "slope_cm-1_per_GPa": -8.8, "kinetic_energy_and_motion": "H 94%; stretches O–H"}], "bulk_modulus_GPa": 58, "percent_change_of_axes_for_1_percent_of_volume": {"a": 0.35, "b": 0.35, "c": 0.29}}, "structure": {"cell": {"a": 3.36, "b": 5.452, "c": 9.245, "beta": 98.29}, "sites": [["Na", "2a", 0, 0.1647, 0], ["Zn", "2a", 0.4215, 0.3421, 0.3855], ["H", "2a", 0.8173, 0.0871, 0.2593], ["C", "2a", 0.4619, 0.2862, 0.6756], ["O", "2a", 0.3901, 0.4725, 0.5891], ["O", "2a", 0.4553, 0.313, 0.8143], ["O", "2a", 0.5397, 0.0774, 0.6235], ["O", "2a", 0.907, 0.1859, 0.3466]], "relaxed_in": "r²SCAN", "starting_structure": "a calculated one from the Open Quantum Materials Database"}, "ground_state": {"method": "r²SCAN", "program": "dft", "energy_above_hull_meV_per_atom": 0, "magnetic_order": "none"}, "notes_on_the_results": {"notes": ["A separate calculation of its harmonic spectrum, by frozen waves, found no imaginary mode at its own wavevectors."]}, "run_times": {"this_property": ["r²SCAN relaxation in a fixed cell, 7 runs (16 atoms, 240 k-points): from 19 s (2 steps) to 37 s (6 steps) on 16 vCPUs (AMD EPYC), summing to 3.2 min.", "r²SCAN DFPT Γ-point phonons with their ground state, 3 runs (16 atoms, 60 k-points): 30 to 53 s each on 16 vCPUs (Intel Xeon), summing to 1.9 min.", "Together these used 81 vCPU-minutes."]}}